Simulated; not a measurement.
{"formula": "La4CeN5", "space_group": "I4", "property": "Bader charges", "method": {"name": "r²SCAN, with Bader's analysis of the density", "program": "our DFT code", "known_error": "In our tests on over 100 crystals, our DFT code's and VASP's mean charges of an element differed by 0.01 e in the median, and by about 0.3 e at most, in perchlorates, where our DFT code's match a calculation with all the electrons."}, "notes": ["A Bader charge is not an oxidation state: in a salt it's usually smaller, and in an alloy it also counts how the atoms share the space.", "Our own script averages the atoms' charges, and gives any maximum of the density on a bond between two like atoms of a non-metal or metalloid to those atoms.", "Electrons between the atoms, as in an electride, count as an atom's unless the density has a maximum there.", "The remaining notes are on the crystal's structure and ground state.", "r²SCAN leaves the 4f electron of trivalent Ce at the Fermi level, which can make an insulator a metal. A partly filled 4f shell has several states in r²SCAN, and a calculation can end in one that is up to 0.1 eV per atom above the lowest."], "structure": {"cell": {"a": 8.276, "c": 5.256}, "sites": [["La", "8c", 0.1023, 0.2987, 0], ["Ce", "2a", 0, 0, 0.4909], ["N", "2a", 0, 0, 0.0272], ["N", "8c", 0.094, 0.2813, 0.5009]], "relaxed_in": "r²SCAN", "starting_structure": "a calculated one from the Alexandria database"}, "values": {"mean_charges_e": {"La": 1.75, "Ce": 1.91, "N": -1.78}, "mean_basin_volumes_Å3": {"La": 20.1, "Ce": 17.8, "N": 16.3}}, "ground_state": {"method": "r²SCAN", "program": "our DFT code", "energy_above_hull_meV_per_atom": 2, "magnetic_order": "none"}, "run_times": {"this_property": ["Our DFT code, r²SCAN single point with Bader charges (10 atoms, 500 k-points): 55 s on 4 vCPUs (Intel Xeon)."]}}